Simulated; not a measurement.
{"formula": "Li2ZnGe", "space_group": "F-43m", "property": "refractive index and optical absorption", "method": {"name": "r²SCAN by independent particles, moved to HSE06's gap, without excitons, local fields, phonons or spin–orbit coupling", "program": "dft", "known_error": "In our tests on 54 crystals with direct gaps over 1.2 eV, it missed the refractive index measured below the gap by 3% on average, while Abbe numbers were about a quarter too high, and absorption near the edge was often only half the measured."}, "notes": ["The remaining notes are on the crystal's structure and ground state.", "A real form can lie above another if it is made at high pressure or temperature. DFT can also misrank two forms, as r²SCAN puts rutile above anatase, and hcp Co above bcc."], "caution": "Some of these results are doubtful; see the notes after them.", "values": {"refractive_index_at_long_wavelengths": 4.38, "electronic_permittivity": 19.2, "refractive_index_at_589_nm": 5.46, "abbe_number": null, "onset_of_direct_absorption_at_1_per_μm_eV": 1.38, "onset_above_band_gap_eV": 1.02, "onset_of_direct_absorption_at_10_per_μm_eV": 1.59, "direct_absorption_at_589_nm_per_μm": 49, "efficiency_of_an_ideal_solar_cell_0.5_μm_thick_by_direct_absorption_percent": 3.3}, "structure": {"cell": {"a": 6.099}, "sites": [["Li", "4a", 0, 0, 0], ["Li", "4c", 0.25, 0.25, 0.25], ["Zn", "4b", 0.5, 0.5, 0.5], ["Ge", "4d", 0.75, 0.75, 0.75]], "relaxed_in": "r²SCAN", "starting_structure": "a measured one from the Crystallography Open Database"}, "ground_state": {"method": "r²SCAN", "program": "dft", "energy_above_hull_meV_per_atom": 25, "magnetic_order": "none"}, "notes_on_the_results": {"notes": ["Every transition is moved up by 0.34 eV, which makes the least direct gap 1.31 eV, as in HSE06. The band gap in HSE06 is 0.36 eV, and without phonons nothing is absorbed between the two.", "The transition across r²SCAN's least direct gap, at Γ, is allowed: its Kane energy 2|p|²/m is 13.46 eV, as a mean over polarisations. That is summed over the 3 transitions within about 0.03 eV of the lowest.", "Up to 8 eV, the mean ε₂, smoothed by 0.1 eV, has peaks of 26 at 2.2 eV and 29 at 3.3 eV.", "Light of 589 nm lies above the direct gap, so the index there is the real part of a complex one, which we haven't tested and which can change fast with the wavelength. The index doesn't rise from 656 nm to 486, where it is 5.70 and 4.41, so it has no Abbe number.", "Sunlight (AM1.5G) offers 67.5 mA/cm² above the band gap of 0.36 eV, of which a film 500 nm thick on a mirror, with no reflection at its front, absorbs 33.8 by direct transitions. With only the radiative loss of a perfect absorber with that gap, a film's efficiency would be 3.3%. With so indirect a gap a real film also absorbs with a phonon's help, as silicon does, and could be far more efficient.", "Spin–orbit coupling, which is left out, narrows the band gap by 0.07 eV, and may move the onsets by as much.", "The onsets share the error of HSE06's gap. In our tests on 27 semiconductors to which it gave under 1 eV, HSE06 missed the measured gap by 0.2 eV on average.", "The remaining notes are on the crystal's structure and ground state.", "The crystal lies 25 meV per atom above another structure of this formula, one from the Materials Project in space group P-3m1.", "In r²SCAN, a gap as narrow as this crystal's is often half the real one, or less."]}, "run_times": {"this_property": ["HSE06 single point with band energies (4 atoms, 7×7×7 k-mesh, bands at 3 k-points): 7 s on 16 vCPUs (AMD EPYC).", "r²SCAN single point with independent-particle optics, 2 runs (4 atoms, 8×8×8 k-mesh): 4 s (1 k-point for the optics, 6 empty bands) and 8 s (13 empty bands, k·p interpolation between the k-points) on 4 vCPUs (AMD EPYC).", "Together these used 2.7 vCPU-minutes."]}}